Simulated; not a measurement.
{"formula": "Ca2NiRh4As3", "space_group": "P-4m2", "property": "electric field gradients and quadrupole couplings", "method": {"name": "r²SCAN", "program": "our DFT code", "known_error": "In our tests on 74 crystals, none a known magnet or with a U, 83 quadrupole couplings lay typically 10% from the measured ones, but small ones can be far off, and in four salts with nearly degenerate d orbitals Fe's Mössbauer splittings were mostly 1.6 to 3 times too large."}, "notes": ["The gradients are for atoms at rest. Vzz is the tensor's principal value of largest size. A coupling is the size of eQVzz/h, for the isotope's tabulated quadrupole moment Q (Stone, IAEA, INDC(NDS)-0833, 2021). A site's number counts its element's sites in the structure's order.", "The gradient at Ni is less sure than the known error says. In our repeats of gradients over 0.3 × 10²¹ V/m² that passed our other checks, our DFT code's and VASP's sizes differed by over a quarter at 17 of 48 sites of Ni and 12 of 44 of Ir, against 4% of all others.", "The gradients are those of the magnetic state, whose order, uneven filling of the orbitals or slight distortion can give a site a gradient or an asymmetry that the structure's symmetry forbids. Where it makes a site's atoms differ, the largest is given. An NQR line leaves out the hyperfine field of that order, which would split it.", "The remaining notes are on the crystal's structure and ground state.", "r²SCAN can give a metal moments that are too large, or that the real one lacks, and can choose the wrong order."], "caution": "Some of these results are doubtful; see the notes after them.", "structure": {"cell": {"a": 4.148, "c": 10.027}, "sites": [["Ca", "2g", 0, 0.5, 0.2414], ["Ni", "1a", 0, 0, 0], ["Rh", "1c", 0.5, 0.5, 0.5], ["Rh", "1d", 0, 0, 0.5], ["Rh", "2g", 0, 0.5, 0.8743], ["As", "1b", 0.5, 0.5, 0], ["As", "2g", 0, 0.5, 0.6373]], "relaxed_in": "r²SCAN", "starting_structure": "a calculated one from the Alexandria database"}, "values": {"sites": {"Ca": {"Vzz_1e21_V_per_m2": -0.7, "asymmetry": 0.21, "isotope": "43Ca", "quadrupole_coupling_size_MHz": 0.689, "highest_NQR_line_MHz": 0.147}, "Ni": {"Vzz_1e21_V_per_m2": 1.72, "asymmetry": 0.0, "isotope": "61Ni", "quadrupole_coupling_size_MHz": 6.72, "highest_NQR_line_MHz": 3.36}, "Rh1": {"Vzz_1e21_V_per_m2": -0.59, "asymmetry": 0.0}, "Rh2": {"Vzz_1e21_V_per_m2": 1.03, "asymmetry": 0.0}, "Rh3": {"Vzz_1e21_V_per_m2": 6.19, "asymmetry": 0.61}, "As1": {"Vzz_1e21_V_per_m2": -3.37, "asymmetry": 0.0, "Vzz_axis": "along c", "isotope": "75As", "quadrupole_coupling_size_MHz": 25.3, "highest_NQR_line_MHz": 12.7}, "As2": {"Vzz_1e21_V_per_m2": -7.16, "asymmetry": 0.35, "Vzz_axis": "along c (towards a neighbouring Rh)", "isotope": "75As", "quadrupole_coupling_size_MHz": 53.9, "highest_NQR_line_MHz": 27.5}}}, "ground_state": {"method": "r²SCAN", "program": "our DFT code", "energy_above_hull_meV_per_atom": 43, "magnetic_order": "ferromagnetic"}, "notes_on_the_results": {"notes": ["By Löwdin's projections, As1's p orbital along the axis of Vzz holds 1.26 electrons, and the two across it 1.22 each on average; As2's p orbital along the axis of Vzz holds 1.23 electrons, and the two across it 1.19 each on average. These counts move charge from anions to cations, so they compare only between sites with like neighbours, and to about 0.03 electron. In our tests an imbalance of under 0.2 electron followed the gradient poorly.", "At Ca, Ni, Rh1, Rh2 and Rh3, a coarser mesh of k-points may change the gradient by up to a quarter, or by 0.04 × 10²¹ V/m² where it is small."]}, "run_times": {"this_property": ["Our DFT code, r²SCAN single point with electric field gradients, 2 runs (10 atoms, spin-polarised): 1.8 min (1,152 k-points) and 2.5 min (2,312 k-points) on 16 vCPUs (AMD EPYC).", "Our DFT code, r²SCAN single point (10 atoms, 576 k-points, spin-polarised): 48 s on 16 vCPUs (AMD EPYC).", "Together these used 83 vCPU-minutes."]}}